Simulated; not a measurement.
{"material": "amorphous SiO₂/largely crystalline HfO₂ with an oxide layer of 50% Gd and 50% La, at 10.9×10¹⁴ cations/cm²", "family": "thinner and thicker dipole layers between amorphous silica and largely crystalline hafnia", "design": {"dopant": "Gd", "codopant": "La", "share": 50, "cations": 12}, "added_cations_1e14_per_cm2": {"Gd": 5.44, "La": 5.44}, "method": "Learned potentials made this structure. NEP89 quenched the two films, and PET-MAD relaxed them, and then, with every mass set to 25 u, melted the middle of the stack at 5000 K, held it at 3200 K for 4.5 ps, cooled it to 1400 K in 9 ps and then to 100 K, and relaxed it. r²SCAN in VASP at 420 eV (PAW, Γ point, dipole correction) then relaxed it for up to 12 steps, towards 0.12 eV/Å. Atoms tagged 0 stayed where the potentials put them, and those tagged 2 moved as one body. A threshold shift is the vacuum step of a blank, which is the same stack with a layer of HfO₂, less this stack's. The learned potential is poor for open 4f shells, so it melted Y in place of Gd, and only the DFT relaxation tells the two apart. There Gd is trivalent, with its 4f electrons held in the core, so their levels are left out of the gap. Our DFT code has no PAW file of Eu, Gd or Yb with 4f in the core, so VASP calculated these cells. The undoped ones are our DFT code's. The blank's layer has as many cations as this one. What HSE06 adds to the blank is taken from a blank with eight. No cell was tested for whether bonds still join the silica to the hafnia.", "check_against_measurements": "At this dose the method failed its check. With La, Al and Y, mean shifts from the blank were 0.37 V off, where predicting no shift gives 0.29, though the three came out in the measured order. From the stack with no layer, which wasn't the check's zero, they were 0.20 V off. The measured values were interpolated or scaled from other doses, and the other elements and quantities are unchecked at this one. Measured with Gd alone, in other stacks: about −0.35 V from a cap of unknown dose, though +0.11 V without the gate's silicon overlayer (Caraveo-Frescas et al., Applied Physics Letters, 2012). Measured with La alone, in other stacks: −55 mV for each 10¹⁴/cm² (Suarez-Segovia et al., IEEE Electron Device Letters), and −0.35 V from a cap of unknown dose (Sato et al., VLSI Symposium 2008).", "limits": "There is no silicon channel, gate metal or fixed charge, and the layer was put at the interface by hand. The potentials have no explicit long-range electrostatics. PET-MAD's energies favour large dipoles more than r²SCAN's do, so it probably exaggerates differences between layers. The slab's free faces can set its gap. The melt's height is fixed by an assumed volume for each oxide, which the added thickness mostly repeats.", "note": "This is one small glass. Its step scatters from glass to glass by 0.6 to 1.2 V, depending on the layer, so only the mean of many is a prediction. A state's shares are of its weight inside VASP's PAW spheres, and another division would give other shares.", "zero_of_the_shifts": "The blank only adds HfO₂ to HfO₂, which should shift nothing, yet its vacuum step lies 0.41 ± 0.05 V from that of the stack with no layer, for an unknown cause. So the zero of these shifts is unsure by about that much, and those from the blank were mostly more negative than the measured ones.", "threshold_shift_of_all_cells_V": {"mean": -0.717, "standard_error": 0.077, "cells": 127, "mean_from_the_stack_with_no_layer": -0.307}, "r2SCAN": {"vacuum_step_hafnia_less_silica_eV": -2.027, "slab_gap_eV": 3.717, "highest_filled_state_shares": {"O": 0.94, "Si": 0.0, "Hf": 0.0, "Gd": 0.04, "La": 0.02}, "lowest_empty_state_shares": {"O": 0.15, "Si": 0.0, "Hf": 0.85, "Gd": 0.0, "La": 0.0}, "threshold_shift_V": 0.002, "largest_force_left_eV_per_angstrom": 0.238, "dopants": {"Gd": {"effective_coordination_number": 5.75, "oxygen_bond_angstrom": 2.322, "share_of_its_oxygens_on_Si": 0.46, "share_of_its_oxygens_on_Hf": 0.43}, "La": {"effective_coordination_number": 5.21, "oxygen_bond_angstrom": 2.419, "share_of_its_oxygens_on_Si": 0.65, "share_of_its_oxygens_on_Hf": 0.23}}, "Si_O_Si_bridges": 38, "oxygens_on_one_Si": 20, "O_O_bonds": 0}, "structure_from_the_learned_potentials": {"cell_angstrom": [10.5, 10.5, 31.0], "elements": "O Si Si Si O O O Si O O O O O O O Si O O Si Si O O Si O O Si O O Si O Si O Si O Si O O O Si O O O O O Si Si O O O Si O O O O Si O O Si O O O O O Si O Si O Si Si Si O O O O O Hf O Hf O O Hf Hf Hf Hf Hf O O O Hf O O O O Hf O Hf O O O O O O O O O O O O O Hf O Hf Hf O Hf Hf O O O O Hf Hf O O O Hf O O Hf O Hf Hf Hf O O O Hf O O O O Hf O O O Gd O O Gd O O La O Gd O O O La O O Gd La Gd O O O O La La O O Gd O La", "tags": "111010100110101011000100100011101000011111101111011010101000010100111010111121111111212121222221221212221222122122211111211122211122221122122121111111111111111111111111111111", "positions_angstrom": [[1.097, 10.02, 12.488], [7.089, 8.258, 10.306], [1.644, 9.728, 10.989], [6.634, 8.382, 7.504], [6.414, 4.944, 11.649], [3.826, 2.789, 8.819], [6.872, 9.215, 11.549], [9.465, 2.589, 8.272], [0.504, 2.255, 7.808], [8.367, 6.822, 15.233], [0.601, 8.488, 10.527], [0.215, 10.23, 7.765], [2.943, 2.5, 14.015], [9.564, 5.928, 6.084], [0.045, 1.425, 15.856], [0.152, 10.073, 6.13], [10.35, 3.51, 11.895], [6.009, 7.032, 10.339], [8.408, 1.641, 5.835], [4.251, 2.934, 7.279], [5.741, 6.997, 7.506], [4.313, 0.663, 13.023], [5.97, 5.375, 7.427], [7.142, 5.053, 6.363], [5.827, 1.116, 15.625], [5.689, 0.572, 6.097], [8.088, 7.968, 6.961], [10.138, 7.206, 8.395], [9.229, 2.379, 11.446], [1.707, 5.219, 12.45], [5.786, 5.42, 10.255], [8.391, 1.663, 7.47], [3.395, 3.619, 10.153], [6.766, 9.087, 8.946], [2.854, 0.858, 6.143], [1.548, 0.157, 5.471], [4.211, 0.313, 5.427], [1.302, 0.533, 9.976], [10.15, 7.318, 9.98], [5.515, 3.111, 13.352], [4.218, 5.033, 10.207], [9.843, 4.681, 15.601], [1.807, 3.968, 10.105], [4.683, 4.481, 6.98], [8.35, 5.198, 15.244], [3.228, 7.392, 15.186], [9.958, 9.661, 17.467], [9.279, 2.32, 9.834], [3.076, 2.492, 6.218], [6.829, 3.831, 12.738], [10.448, 5.847, 10.569], [6.43, 4.784, 8.863], [8.639, 7.744, 10.501], [9.149, 4.119, 7.875], [6.597, 10.234, 15.51], [2.651, 0.53, 7.753], [3.183, 9.304, 10.982], [9.586, 7.378, 6.861], [9.504, 0.503, 5.436], [8.792, 3.213, 5.436], [6.974, 1.133, 5.246], [3.761, 2.74, 11.454], [6.045, 9.573, 6.591], [4.158, 2.262, 12.965], [5.433, 1.809, 7.134], [8.686, 4.574, 6.381], [9.387, 0.959, 12.148], [9.818, 0.012, 16.079], [0.856, 4.677, 11.233], [1.196, 0.878, 8.387], [7.745, 2.824, 11.906], [10.424, 8.464, 5.964], [8.407, 2.79, 22.091], [6.577, 8.192, 19.978], [1.436, 2.758, 22.073], [8.428, 6.779, 20.166], [10.179, 1.352, 23.938], [3.184, 4.128, 21.576], [4.904, 7.944, 22.006], [1.43, 5.265, 21.676], [4.907, 1.477, 20.409], [10.134, 4.267, 21.642], [10.349, 9.216, 21.652], [6.54, 9.236, 21.664], [6.679, 5.131, 25.327], [3.142, 8.057, 19.976], [4.93, 9.083, 25.691], [4.923, 2.77, 22.1], [4.93, 7.715, 24.221], [1.477, 7.93, 22.032], [3.175, 3.88, 23.741], [6.679, 6.599, 23.932], [10.182, 3.88, 23.744], [10.178, 5.129, 25.33], [3.177, 1.351, 23.936], [8.433, 1.773, 20.292], [4.926, 3.834, 25.692], [1.432, 9.08, 25.693], [5.148, 0.994, 18.488], [10.178, 6.599, 23.937], [9.907, 0.362, 20.58], [1.431, 3.833, 25.704], [1.428, 1.022, 25.754], [8.429, 1.026, 25.752], [4.912, 10.482, 21.778], [8.425, 6.278, 25.751], [6.686, 3.878, 23.744], [4.93, 1.024, 25.746], [4.896, 5.273, 21.775], [4.93, 2.465, 24.22], [6.686, 9.128, 23.738], [1.355, 1.446, 20.469], [1.428, 7.714, 24.218], [1.428, 6.276, 25.751], [8.43, 7.716, 24.219], [1.403, 6.663, 20.133], [6.592, 2.823, 20.108], [7.374, 4.804, 16.496], [10.265, 8.051, 20.052], [3.12, 0.345, 16.599], [10.179, 10.376, 25.324], [3.158, 9.327, 21.569], [2.726, 8.258, 16.496], [3.117, 0.176, 19.952], [3.181, 6.6, 23.936], [6.681, 10.38, 25.323], [10.181, 9.129, 23.737], [1.493, 10.451, 21.897], [6.649, 4.228, 21.618], [8.424, 8.221, 21.948], [1.428, 2.467, 24.227], [8.431, 2.469, 24.225], [3.178, 10.376, 25.323], [8.434, 3.834, 25.702], [8.166, 0.11, 15.992], [10.174, 2.927, 20.131], [3.178, 5.128, 25.328], [6.683, 1.35, 23.933], [4.854, 7.02, 18.212], [4.931, 6.276, 25.754], [8.432, 9.083, 25.694], [4.921, 6.699, 20.211], [3.178, 9.128, 23.736], [7.193, 0.18, 20.433], [1.322, 6.416, 18.157], [7.909, 9.678, 18.338], [3.456, 8.42, 13.966], [3.22, 2.682, 20.114], [3.958, 9.397, 17.951], [4.587, 3.822, 17.514], [10.348, 9.447, 14.945], [0.017, 7.426, 16.602], [10.034, 5.536, 19.949], [4.821, 9.225, 12.413], [8.407, 1.635, 18.303], [4.558, 6.536, 15.592], [7.726, 4.508, 13.903], [10.32, 3.178, 17.611], [8.312, 7.423, 18.165], [1.893, 3.786, 16.777], [3.249, 5.54, 17.369], [2.234, 0.077, 14.524], [6.482, 6.891, 16.728], [6.67, 9.442, 14.131], [6.198, 9.224, 16.834], [6.706, 5.611, 19.99], [8.393, 5.368, 21.852], [1.34, 4.146, 14.381], [6.452, 2.676, 17.16], [1.198, 1.648, 18.514], [2.005, 6.284, 15.198], [3.135, 2.166, 17.678], [3.222, 5.46, 19.868], [9.072, 9.462, 12.826]]}, "structure_after_r2SCAN": {"cell_angstrom": [10.5, 10.5, 31.0], "elements": "O Si Si Si O O O Si O O O O O O O Si O O Si Si O O Si O O Si O O Si O Si O Si O Si O O O Si O O O O O Si Si O O O Si O O O O Si O O Si O O O O O Si O Si O Si Si Si O O O O O Hf O Hf O O Hf Hf Hf Hf Hf O O O Hf O O O O Hf O Hf O O O O O O O O O O O O O Hf O Hf Hf O Hf Hf O O O O Hf Hf O O O Hf O O Hf O Hf Hf Hf O O O Hf O O O O Hf O O O Gd O O Gd O O La O Gd O O O La O O Gd La Gd O O O O La La O O Gd O La", "tags": "111010100110101011000100100011101000011111101111011010101000010100111010111121111111212121222221221212221222122122211111211122211122221122122121111111111111111111111111111111", "positions_angstrom": [[0.973, 10.029, 12.464], [7.085, 8.295, 10.319], [1.592, 9.745, 10.987], [6.634, 8.382, 7.504], [6.211, 5.018, 11.629], [3.826, 2.789, 8.819], [6.849, 9.239, 11.577], [9.465, 2.589, 8.272], [0.504, 2.255, 7.808], [8.184, 7.189, 15.233], [0.656, 8.467, 10.474], [0.215, 10.23, 7.765], [2.9, 2.801, 14.052], [9.564, 5.928, 6.084], [-0.169, 1.842, 15.87], [0.152, 10.073, 6.13], [10.396, 3.57, 11.909], [6.021, 7.075, 10.291], [8.408, 1.641, 5.835], [4.251, 2.934, 7.279], [5.741, 6.997, 7.506], [4.172, 0.902, 13.002], [5.97, 5.375, 7.427], [7.142, 5.053, 6.363], [5.619, 1.41, 15.642], [5.689, 0.572, 6.097], [8.088, 7.968, 6.961], [10.138, 7.206, 8.395], [9.212, 2.503, 11.465], [1.71, 5.366, 12.373], [5.717, 5.489, 10.19], [8.391, 1.663, 7.47], [3.369, 3.719, 10.086], [6.766, 9.087, 8.946], [2.854, 0.858, 6.143], [1.548, 0.157, 5.471], [4.211, 0.313, 5.427], [1.268, 0.552, 9.98], [10.137, 7.344, 9.975], [5.525, 3.244, 13.415], [4.139, 5.167, 10.018], [9.733, 5.094, 15.522], [1.773, 4.025, 10.05], [4.683, 4.481, 6.98], [8.215, 5.563, 15.212], [3.04, 7.727, 15.24], [9.807, 10.054, 17.478], [9.259, 2.382, 9.852], [3.076, 2.492, 6.218], [6.78, 4.028, 12.751], [10.362, 5.863, 10.571], [6.43, 4.784, 8.863], [8.647, 7.823, 10.509], [9.149, 4.119, 7.875], [6.439, 10.554, 15.532], [2.651, 0.53, 7.753], [3.145, 9.38, 11.016], [9.586, 7.378, 6.861], [9.504, 0.503, 5.436], [8.792, 3.213, 5.436], [6.974, 1.133, 5.246], [3.769, 3.001, 11.478], [6.045, 9.573, 6.591], [4.109, 2.513, 12.994], [5.433, 1.809, 7.134], [8.686, 4.574, 6.381], [9.292, 1.092, 12.194], [9.653, 0.406, 16.088], [0.853, 4.74, 11.194], [1.196, 0.878, 8.387], [7.788, 3.085, 11.958], [10.424, 8.464, 5.964], [8.131, 3.303, 22.104], [6.3, 8.676, 20.019], [1.135, 3.288, 22.089], [8.152, 7.268, 20.245], [9.89, 1.916, 23.939], [2.899, 4.647, 21.588], [4.617, 8.474, 22.042], [1.155, 5.782, 21.712], [4.586, 2.006, 20.409], [9.856, 4.768, 21.656], [10.067, 9.753, 21.664], [6.267, 9.755, 21.671], [6.39, 5.695, 25.328], [2.883, 8.565, 19.998], [4.641, 9.647, 25.692], [4.628, 3.284, 22.115], [4.641, 8.279, 24.222], [1.191, 8.469, 22.047], [2.886, 4.445, 23.742], [6.39, 7.163, 23.933], [9.893, 4.444, 23.745], [9.889, 5.694, 25.33], [2.888, 1.916, 23.936], [8.158, 2.288, 20.29], [4.637, 4.398, 25.692], [1.142, 9.644, 25.694], [4.904, 1.41, 18.53], [9.889, 7.164, 23.937], [9.651, 0.905, 20.617], [1.142, 4.397, 25.704], [1.139, 1.587, 25.754], [8.14, 1.59, 25.753], [4.645, 10.994, 21.734], [8.136, 6.842, 25.751], [6.397, 4.443, 23.744], [4.641, 1.588, 25.746], [4.619, 5.774, 21.809], [4.64, 3.029, 24.221], [6.397, 9.692, 23.739], [1.063, 1.959, 20.491], [1.139, 8.279, 24.219], [1.139, 6.84, 25.752], [8.14, 8.281, 24.22], [1.108, 7.167, 20.181], [6.311, 3.292, 20.145], [7.306, 5.099, 16.502], [9.97, 8.577, 20.088], [2.83, 0.638, 16.575], [9.89, 10.941, 25.325], [2.878, 9.857, 21.567], [2.536, 8.498, 16.607], [2.817, 0.716, 19.988], [2.892, 7.164, 23.937], [6.392, 10.944, 25.324], [9.892, 9.693, 23.738], [1.215, 10.968, 21.906], [6.368, 4.72, 21.628], [8.146, 8.73, 21.992], [1.139, 3.032, 24.228], [8.142, 3.033, 24.226], [2.889, 10.94, 25.324], [8.145, 4.398, 25.703], [7.992, 0.468, 16.035], [9.879, 3.456, 20.123], [2.889, 5.693, 25.328], [6.393, 1.915, 23.934], [4.637, 7.437, 18.288], [4.642, 6.841, 25.754], [8.143, 9.647, 25.695], [4.654, 7.199, 20.28], [2.889, 9.692, 23.737], [7.031, 0.642, 20.492], [1.001, 6.807, 18.233], [7.749, 10.099, 18.376], [3.342, 8.803, 14.084], [2.924, 3.209, 20.133], [3.793, 9.777, 17.966], [4.351, 4.211, 17.541], [10.201, 9.837, 14.961], [-0.153, 7.812, 16.559], [9.771, 6.072, 20.057], [4.769, 9.43, 12.46], [8.145, 2.116, 18.313], [4.346, 6.835, 15.651], [7.593, 4.872, 13.878], [10.033, 3.619, 17.562], [8.082, 7.811, 18.239], [1.654, 4.204, 16.78], [2.999, 5.96, 17.475], [2.078, 0.413, 14.421], [6.302, 7.193, 16.818], [6.544, 9.759, 14.157], [6.03, 9.56, 16.854], [6.43, 6.1, 20.046], [8.102, 5.861, 21.888], [1.277, 4.483, 14.364], [6.18, 3.037, 17.128], [0.91, 2.119, 18.545], [1.759, 6.697, 15.122], [2.845, 2.514, 17.623], [2.944, 5.978, 19.934], [8.978, 9.578, 12.828]]}, "run_times": ["melt and quench of 2 cells with the learned potential PET-MAD, 64 runs (174 atoms): 2,532 to 4,941 s each on 4 vCPUs (AMD EPYC, Intel Xeon).", "r²SCAN relaxation in VASP, 127 runs (174 atoms): 2,236 to 8,205 s each on 16 vCPUs (AMD EPYC, Intel Xeon).", "HSE06 single point in VASP, 4 runs (174 atoms): 1,864 to 2,504 s each on 16 vCPUs (AMD EPYC, Intel Xeon)."]}